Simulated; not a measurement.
{"film": "amorphous In–Sn–Zn oxide (In:Sn:Zn = 4:1:1)", "defect": "an oxygen vacancy", "series": "Oxygen vacancies in amorphous In–Sn–Zn oxide (In:Sn:Zn = 4:1:1), from site to site", "method": "Plane-wave PAW DFT in our DFT code, at the one k-point (¼, ¼, ¼) and at the film's own fixed lattice. r²SCAN found the structures, with the middle of a smooth cutoff at 330 eV in the searches and then at 540 eV. HSE06, DD-PBE0 and HISS are single points at those structures, at 510 eV. DD-PBE0 has 1/ε∞ = 0.248 of exact exchange, by the film's calculated ε∞, and HISS is a double range-separated hybrid. An even number of electrons was relaxed without spin, and then tested for a lower magnetic state in r²SCAN, but in the hybrids only at saddles with a narrow gap. \"HSE06, relaxed\" is no single point, but has each structure converged again in HSE06. At each charge DFT relaxed starting structures about the site, and for a full shell that stayed there a learned potential proposed more. The lowest form at the site was taken, which needn't be the lowest in the cell. Where hops were searched, it then settled, step by step, into any lower minimum that it reaches with its electrons kept, either over less than 0.2 eV or, if that minimum is no hop away, by a way no higher than its lowest hop. Values are for the settled form unless they say otherwise. A vacancy lies at that O site of the perfect film which is left over when all O are matched to those by the least movement, so it can move while trapped electrons stay on some of the same metals. An ionised one often settles at another site, and its main level then includes that move. Annealing, which wasn't done, would let an ionised one find lower sites and the glass close up further about it, and so raise its levels. Where no other start held two electrons, some moved metals or an O by 1 to 3 Å to make room for them, and how fast such a form arises is unknown. A formation energy has the Fermi level at the conduction edge, counts O from ½O₂ and H from ½H₂ at rest, and has Kumagai and Oba's correction for a charge's images. A level (q/q′) is the Fermi level at which those charges tie. Levels are counted from the same method's conduction edge in the perfect cell, with its atoms at rest, so a negative one is in the gap and a positive one in the band. That edge is at Γ, from a 2×2×2 mesh. Electrons that spread over more than a quarter of the atoms are the band's, and give no value. Atoms' shares and charges, lengths and harmonic wavenumbers are r²SCAN's. A free energy adds the ideal gas and three modes for each atom that comes or goes, and no other change in the film's vibrations or edges. To see whether the glass itself had relaxed, each full shell's form was undone, with any missing O put back in the best of up to 25 holes. A form one hop away wasn't, and may include such a gain. It's the end of one of the lowest few hops, and others may end lower. A metal counts as bonded to O and to H within 2.65 and 2.45 Å for In, 2.6 and 2.35 Å for Sn and 2.5 and 2.25 Å for Zn. A bond to O is broken or made if it passes that by 0.15 Å on both sides. Coordinates are in Å from the O, the vacant site, the H or the middle of two H.", "film's_making": "The film is modelled by 6 cubic and periodic cells of 150 atoms, with no surface and no hydrogen of their own. They're fully oxidised (In at +3, Sn at +4, Zn at +2), so no cation dopes them, and they have no carriers. A learned potential cooled each from a melt, at 30 K/ps from 1,900 to 700 K, at no pressure. Its cations began mixed at random, and cells so small can't show whether they would separate. r²SCAN relaxed the cells to zero pressure, though a cube keeps a shear stress, mostly of 1 to 2 GPa, and aged them: it put a vacancy (neutral, and +2) or a proton at each O, or a hydride beside each metal atom, relaxed, undid that and relaxed again, and kept forms that were over 0.04 eV lower with no O–O or metal–metal bond. A wider search can still find lower ones. A sputtered or ALD film isn't made so, and its structure may differ.", "known_errors": "A random sample of defects was repeated, across some tens of amorphous oxides of In or Sn with various other cations. At the same structures, 34 r²SCAN levels differed in VASP by 0.03 eV, and 70 formation energies by 0.05 (root mean squares; 2 and 4% of the gap). From each method's conduction edge, 136 levels lay on average 0.53 eV higher in r²SCAN than in the RPA with G₀W₀'s edge, and 0.38 higher in HSE06 (20 and 14% of G₀W₀'s gap). DD-PBE0's and HISS's differed from the RPA's by 2 and 4% of it (root mean squares), though their gaps are 19 and 23% wider. None of those was a one-electron level, or that of a hydroxyl's own search. The following tests are of the same methods in amorphous In–Ga–Zn oxides, and not in this film. At 34 sites r²SCAN's search was repeated with twice the effort and another seed. Of their 60 forms, 49 kept their energy within 0.05 eV. Seven came out lower, by up to 0.4 eV (about 30% of r²SCAN's gap), and four higher, by up to 0.75. Forms in five compositions were relaxed again in cells eight times as large, in r²SCAN at the lower cutoff and with no new search. Some bare vacancies then gave their electrons to the band, and fell by 0.4 to 1.5 eV (30% of r²SCAN's gap or more), so the small cell can hold forms that a film wouldn't. They were all three neutral ones whose filled level lay within 0.3 eV of the conduction edge, three of 13 from there to 0.7, and seven of nine at +1 within 0.6, but none of 13 deeper forms. With electrons kept at the defect, 39 levels moved by 0.05 eV (root mean square; 4% of that gap), and 81 formation energies by 0.06, but 20 others, in which more than five atoms move over 0.5 Å, by 0.18 (15%). Where the ionised vacancy barely stays at its site, how far it settles depends on the search. ", "lab_check": "Nothing that this method gives for defects in this film has been checked against measurements. Against six measured amorphous oxides with Sn or Mg, HSE06's gaps were on average 31% too narrow, and HISS's and DD-PBE0's 12 and 15% off (root mean squares). What follows is of the same method in oxides of In, Ga and Zn alone. We found no measured thermodynamic level or formation energy of this defect in an amorphous film, so those and their trends with composition are unchecked. In crystalline ZnO, each method makes the vacancy deep, with no stable +1 charge, as is observed. Its filled level's depth there was 32% (1.0 eV) less than its absorption peak's energy in HSE06, which misses our bar of 0.8 eV, and 9 to 11% less in DD-PBE0 and HISS. With no bar set, 53 neutral vacancies' filled levels in amorphous InGaZnO₄ were compared with the mean optical depths of states in two sorts of transistor, which were put down to vacancies only by comparison with DFT. On average HSE06's were 17 and 31% too shallow, DD-PBE0's 36 and 13% too deep, and HISS's within 15%. HSE06's gap of amorphous InGaZnO₄ is 21% under measured ones, and DD-PBE0's and HISS's are 8 to 9% over.", "cell": {"atoms": "In40 Sn10 Zn10 O90", "side_Å": 12.47, "film's_density_g/cm³": 6.72}, "site": "cell 6, site 86 (In4Sn), an O that was chosen at random, apart from its cell's others", "that_O_in_the_perfect_film": {"its_metals_(and_how_many_O_each_has)": "Sn at 2.13 Å (6 O), In at 2.29 Å (6 O), In at 2.31 Å (6 O), In at 2.40 Å (6 O), In at 2.53 Å (6 O)", "Bader_charge_e": -1.33, "electron's_potential_energy_over_the_mean_at_O_eV": -0.08, "atoms_within_3.5_Å_xyz": "O 0.00 0.00 0.00; Sn -0.61 -1.02 -1.77; In 0.94 2.08 -0.19; In 2.19 -0.73 -0.18; In -1.27 0.84 1.85; In -0.28 -2.00 1.52; O 1.74 0.97 -1.89; O 0.28 -0.23 2.80; O 1.24 -1.82 -1.77; O -2.49 -0.19 -1.44; O -1.32 -2.52 -0.47; O 2.54 1.02 0.97; O -2.11 -1.09 1.91; O -0.49 2.43 -1.82; O -0.18 2.69 1.56; O 1.61 -2.54 0.86; O -2.66 1.86 0.61"}, "cell's_gap_eV": {"r²SCAN": 1.08, "HSE06": 2.05, "DD-PBE0": 2.72, "HISS": 2.98, "HSE06, relaxed": 2.11}, "calculated_static_permittivity_in_the_correction": 15.4, "charges": [{"charge": "+2", "starting_structures": "23, of which 23 went to another place or bonding", "has_settled_at_another_O_site": {"its_metals_(and_how_many_O_each_has)": "In at 2.06 Å (6 O), Sn at 2.10 Å (6 O), In at 2.17 Å (6 O)", "Bader_charge_e": -1.27, "electron's_potential_energy_over_the_mean_at_O_eV": 0.31}, "from_the_chosen_site_Å": 5.18, "film's_change": {"furthest_move": "O by 2.42 Å", "move_over_0.5_Å": "8 O, 1 Zn and 2 In", "bonds_broken": "5 In–O, 1 Sn–O and 3 Zn–O", "bonds_made": "6 In–O, 1 Sn–O and 3 Zn–O"}, "atoms_within_3.5_Å_xyz": "O -0.18 -0.79 1.52; O -0.18 -1.52 -1.02; Sn -1.79 -1.01 0.08; In 0.71 1.25 1.60; O -1.24 2.06 0.84; In 0.96 -2.43 0.53; In -0.40 -0.19 -2.72; O -2.42 -0.01 -1.55; O 1.97 2.13 -0.01; O 1.63 0.38 -2.55; O 2.70 -1.42 0.23; O -2.76 -0.42 1.82; O -0.63 2.03 -2.65", "formation_energy_eV": {"r²SCAN": 0.93, "HSE06": 1.09, "DD-PBE0": 1.69, "HISS": 2.27, "HSE06, relaxed": 1.16}, "of_which_the_images'_correction_in_r²SCAN_eV": 0.25}, {"charge": "+1", "starting_structures": "3, of which 3 gave electrons to the conduction band", "no_form": "r²SCAN found none here, and the hybrids weren't tried."}, {"charge": "0", "starting_structures": "79, of which 61 gave electrons to the conduction band and 6 went to another place or bonding", "trapped_electrons": {"of_the_highest_filled_level": "Sn with 5 O has 22% (and gains 0.88 e), In with 5 O has 7% (and gains 0.18 e)", "closest_of_those_metals": "Sn–In at 3.19 Å, against 3.81 in the perfect film"}, "film's_change": {"furthest_move": "O by 0.95 Å", "move_over_0.5_Å": "2 O, 1 In and 1 Sn", "bonds_broken": "2 In–O and 1 Sn–O", "bonds_made": "2 In–O"}, "atoms_within_3.5_Å_xyz": "Sn -0.30 -0.68 -1.31; In 0.97 2.02 -0.19; In -1.36 0.91 1.98; O 1.57 0.88 -1.91; O 1.44 -1.78 -1.40; In -0.24 -2.02 1.82; O -2.46 -0.09 -1.36; O -1.22 -2.47 -0.65; O 0.25 -0.12 2.83; O 2.55 0.90 0.96; O -2.06 -1.03 1.77; In 2.80 -1.09 0.19; O -0.19 2.68 1.53; O -0.52 2.47 -1.85; O 1.62 -2.55 1.18; O -2.70 1.88 0.67; O -0.53 -0.24 -3.33", "trapped_electrons'_Kohn–Sham_level_eV": {"r²SCAN": -0.14, "HSE06": -0.58, "DD-PBE0": -1.21, "HISS": -1.04, "HSE06, relaxed": -0.84}, "formation_energy_eV": {"r²SCAN": 4.62, "HSE06": 4.46, "DD-PBE0": 4.48, "HISS": 5.12, "HSE06, relaxed": 4.42}}], "level_(+2/0)_from_the_conduction_edge_eV": {"r²SCAN": 1.85, "HSE06": 1.68, "DD-PBE0": 1.39, "HISS": 1.43, "HSE06, relaxed": 1.63}, "stable_charge_at_the_conduction_edge,_before_any_hop": {"r²SCAN": "+2", "HSE06": "+2", "DD-PBE0": "+2", "HISS": "+2", "HSE06, relaxed": "+2"}, "those_methods_agree_on_it": true, "repeats": [{"method": "Exact exchange with RPA correlation in our DFT code, on r²SCAN's orbitals, with a screening cutoff of 200 eV and at the same k-point and structures. The program warns of so coarse a mesh, but in one InGaZnO₄ cell a 2×2×2 one moved a level and two barriers by under 0.01 eV (about 1% of a barrier). The gap and the edge are G₀W₀'s, on r²SCAN, with a 2×2×2 mesh and a screening cutoff of 100 eV, and the images' correction is r²SCAN's.", "cell's_gap_eV": 2.28, "level_(+2/0)_from_the_conduction_edge_eV": 1.4}], "notes": ["At charge +2, the film doesn't go back once the defect is undone, but in r²SCAN stays 0.66 eV over where it began.", "At charge 0, in r²SCAN, the highest filled level lies over the conduction edge or within 0.3 eV of it, so in a larger cell the band may take its electrons.", "At charge 0, r²SCAN's search found a way under 0.2 eV high on which it gives electrons to the conduction band.", "At charge 0, the first starts gave no form, so further ones moved metals or an O by 1 to 3 Å, and how fast this one arises is unknown.", "At charge 0, a start in which the vacancy went to another site lay 1.3 eV lower in the search."], "note_on_the_runs": "A run of rough relaxations has up to four, with the time of all and the steps of the longest.", "run_times": ["rough r²SCAN relaxations of a search, in our DFT code, 54 runs (149 to 150 atoms): 79 to 2,209 s each on 4 vCPUs (AMD EPYC, AMD EPYC 9755, Intel Xeon).", "relaxations with a learned potential, and not DFT (149 atoms): 7 s on one shared H100.", "r²SCAN relaxation and single point, in our DFT code, 4 runs (149 to 150 atoms): 144 to 626 s each on 8 vCPUs (AMD EPYC, AMD EPYC 9755, Intel Xeon).", "single points in HSE06, DD-PBE0, HISS, with the search for lower states, in our DFT code, 3 runs (149 to 150 atoms): 36 to 91 s each on one H100.", "HSE06 relaxation and single point, in our DFT code, 3 runs (149 to 150 atoms): 19 to 24 s each on one H100.", "the molecule O₂ in each method, in our DFT code (2 atoms): 44 s on one H200.", "r²SCAN force constants by finite differences, in our DFT code (150 atoms): 204 s on 8 vCPUs (AMD EPYC 9755).", "single point with r²SCAN, then GW, in our DFT code (150 atoms): 38 s on one H100.", "single point with r²SCAN, then the RPA, in our DFT code, 2 runs (149 atoms): 79 to 83 s each on one H100.", "single points in r²SCAN, HSE06, DD-PBE0, HISS, with the search for lower states, in our DFT code (150 atoms): 2,553 s on 32 vCPUs (AMD EPYC).", "single points in HSE06, with the search for lower states, in our DFT code (150 atoms): 931 s on 32 vCPUs (AMD EPYC 9755)."]}